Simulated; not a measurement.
{"formula": "V5Si3", "space_group": "I4/mcm", "property": "optical response and colour of a metal", "method": {"name": "r²SCAN", "program": "dft", "known_error": "In our tests on 21 metals, its reflectance near 633 nm missed the measured one by 4 percentage points in the median, but by 19 to 28 in copper, TiN and AuAl₂, and in an earlier test by 38 in VN."}, "notes": ["The spectrum is that of independent particles, without local fields or spin–orbit coupling. The free electrons' damping isn't calculated, but taken as 0.1 eV. The transitions between bands are smeared by 0.1 eV, and their lifetimes, which would smooth peaks and dips, are left out.", "A reflectance is a flat surface's at normal incidence, and the colour is that of its mirror reflection in daylight. They and ε are means over polarisations. The film is free-standing and has that mean ε, and the sunlight is AM1.5G. The sphere is far smaller than the wavelength, and a value for a range is a mean over photon energy.", "The lowest plasmon is taken as the first energy at which ε₁ rises through zero with an ε₂ under 2, or under 5 if that zero is sharp. The strongest peak of energy loss can lie far higher. Over 8 eV ε₁ often grazes zero, so the plasmon can be many eV wide, and another zero could have counted. Its energy hasn't been tested against measurement."], "values": {"unscreened_plasma_energy_of_free_electrons_eV": 2.14, "least_unscreened_plasma_energy_over_polarisations_eV": 2.07, "polarisation_of_plasmon_and_onset": "none, as they are those of the mean ε", "lowest_plasmon_eV": 21.56, "interband_onset_eV": null, "reflectance_percent": {"450 nm": 53, "550 nm": 55, "633 nm": 56, "650 nm": 57}, "permittivity_at_633_nm": {"ε1": 1.0, "ε2": 24}, "interband_ε2": {"0.5 eV": 82, "0.75 eV": 55, "1 eV": 40, "1.25 eV": 37, "1.5 eV": 32, "2 eV": 23, "3 eV": 17, "5 eV": 8.4}, "colour_CIELAB": {"L*": 79, "a*": 0, "b*": 2, "C*": 2}, "sunlight_absorbed_by_an_opaque_piece_percent": 41, "daylight_through_a_10_nm_film_percent": 20, "width_of_hyperbolic_range_eV": 0.0, "absorption_of_a_small_sphere_in_water_um2_per_um3": {"400 to 700 nm": 12, "700 to 1350 nm": 4.1}, "mean_interband_ε2_from_800_to_2500_nm": 46}, "measured": ["Measured: plasma energy 2.9 eV (Drude fit to optical constants)."], "structure": {"cell": {"a": 9.35, "c": 4.697}, "sites": [["V", "4b", 0, 0.5, 0.25], ["V", "16k", 0.0745, 0.2246, 0], ["Si", "4a", 0, 0, 0.25], ["Si", "8h", 0.1659, 0.6659, 0]], "relaxed_in": "r²SCAN", "starting_structure": "a measured one from the Crystallography Open Database"}, "ground_state": {"method": "r²SCAN", "program": "dft", "energy_above_hull_meV_per_atom": 0, "magnetic_order": "none"}, "notes_on_the_results": {"notes": ["The free electrons' plasma energy is 2.14 eV (2.1 across c and 2.3 along c). The mean ε₁ first rises through zero at 0.33 eV, but with an ε₂ of 115 that is too damped to count as a plasmon. The lowest zero that is sharp, or has little loss, is the plasmon at 21.56 eV.", "The mean ε₂ of the transitions between bands is already over 1 at 0.3 eV, the lowest energy that is looked at, so no onset is given. A clear window, in which it stays under 1 just above the plasmon, is looked for only where the plasmon lies under 5 eV.", "At 633 nm, by axis, ε is −0.19 + 23i across c and 3.4 + 25i along c.", "Between 0.5 and 5 eV, a small sphere of it in water absorbs with its most prominent peak at 4.48 eV, where its cross-section for each volume is 56 μm² per μm³ and ε is −1.2 + 7.4i for the polarisation that absorbs most. The sphere's plasmon needs ε₁ near −3.5 and a small ε₂.", "From 2.63 eV to 3.32 eV, ε₁ is negative for one polarisation and positive for another, and that is the widest of several such stretches. But to count as hyperbolic it has to be larger in size than ε₂ in both, and no such range is 0.05 eV wide. Within that stretch it comes nearest at 2.72 eV, where ε is 2.1 + 17i across c and −4.7 + 25i along c."]}, "run_times": {"this_property": ["r²SCAN single point with independent-particle optics (16 atoms, 320 k-points, 115 empty bands): 40 min on 4 vCPUs (AMD EPYC)."]}}